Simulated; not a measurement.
{"formula": "MgSO4·H2O", "space_group": "C2/c", "property": "lattice thermal conductivity", "of": {"temperature_K": 300}, "method": {"name": "the phonons' Boltzmann equation with three-phonon, four-phonon and isotope scattering, and wave-like tunnelling between branches, on forces from r²SCAN", "program": "The DFT code, and phono3py 4.13, with our own scripts for the force constants, the four-phonon rates and the isotopes' scattering", "known_error": "In our test of r²SCAN near 300 K on 44 crystals that are bonded in three dimensions, it lay typically 13% above single crystals' measured values and 50% above polycrystals', and one in ten was off by a factor of 2. None of those was a metal or a magnet, or held hydrogen. Our first tests had four-phonon rates from the quartic constants alone. With this record's method, on r²SCAN's or r²SCAN+rVV10's forces from the DFT code, 68 crystals' conductivities near 300 K lay a median of 12% above their measured values, and missed them by a factor of 1.3 on average. Most of those have no molecular ion."}, "notes": ["The conductivity is a mean over directions, for the perfect lattice as it is at 0 K, whether or not that survives to this temperature.", "The force constants were fitted to the forces in 78 randomly displaced supercells, with Born charges found by perturbation theory with r²SCAN.", "The strongest bonds set the cubic forces' share, which says little of a loosely held atom.", "The carriers' medians are weighted by the heat that each mode carries, and that of the free path needn't be the product of the other two. These medians follow whichever modes still carry the heat, so more scattering can raise them.", "Branches are counted from the lowest at each wavevector.", "The phonons' mesh has 350 wavevectors, and a listed mode's share of the heat is that of all its equivalent wavevectors together. The modes nearest Γ also stand for the longer waves that the mesh misses, so their shares, and those of the lowest frequencies, depend on the mesh.", "Tunnelling between branches is in the conductivity, and is left out of the shares of the heat and of the medians.", "Hydrogen's zero-point motion is large, and its effect on the force constants is left out. In our test, r²SCAN gave LiH 1.5 times its measured conductivity, and NaH 3 times a pressed pellet's.", "An element's sites are numbered in the order in which the structure lists them.", "Wavevectors q are in the reciprocal axes of the conventional cell.", "The remaining notes are on the crystal's structure and ground state.", "The gap in r²SCAN is typically 20 to 30% too narrow, by our tests."], "structure": {"cell": {"a": 6.783, "b": 7.775, "c": 7.507, "beta": 116.09}, "sites": [["Mg", "4c", 0.25, 0.25, 0], ["H", "8f", 0.0875, 0.0439, 0.7057], ["S", "4e", 0, 0.4113, 0.25], ["O", "4e", 0, 0.8812, 0.25], ["O", "8f", 0.0259, 0.3037, 0.1013], ["O", "8f", 0.1972, 0.477, 0.8466]], "relaxed_in": "r²SCAN", "starting_structure": "a measured one from the Crystallography Open Database"}, "values": {"conductivity_W_per_m_K": 5.3, "conductivity_by_axis_W_per_m_K": {"a": 6.3, "b": 5.7, "c": 5.1}, "principal_conductivities_W_per_m_K": [3.5, 5.7, 6.7], "isotopically_pure_conductivity_W_per_m_K": 5.3, "conductivity_in_100_nm_grains_W_per_m_K": 4.3, "conductivity_by_axis_within_one_100_nm_grain_W_per_m_K": {"a": 5.2, "b": 4.6, "c": 4.0}, "frequency_below_which_heat_is_carried_in_100_nm_grains_cm-1": {"50%": 96, "90%": 215}, "percent_of_heat_by_the_lowest_three_branches_in_100_nm_grains": 58, "lattice_thermal_diffusivity_mm2_per_s": 2.3, "isochoric_heat_capacity_MJ_per_m3_K": 2.33, "heat_carriers": {"median_free_path_nm": 16, "median_speed_km_per_s": 3.1, "median_lifetime_ps": 5.3, "percent_of_heat_capacity_that_carries_half_the_heat": 2.3}, "frequency_below_which_heat_is_carried_cm-1": {"50%": 85, "90%": 197}, "percent_of_heat_by_frequency_cm-1": {"0 to 50": 19, "50 to 100": 42, "100 to 150": 21, "150 to 200": 9, "200 to 250": 4, "250 to 300": 1, "300 to 350": 1, "over 350": 4}, "percent_of_heat_by_branch": {"1": 22, "2": 24, "3": 19, "4": 7, "5": 4, "6": 4, "7 to 54": 21}, "modes_that_carry_the_most_heat": [{"branch": 3, "at": "q = (0, 0, 1/5)", "equivalent_wavevectors": 2, "frequency_cm-1": 56, "speed_km_per_s": 5.7, "lifetime_ps": 19, "percent_of_heat": 3.1}, {"branch": 3, "at": "q = (0, 1/5, 0)", "equivalent_wavevectors": 2, "frequency_cm-1": 50, "speed_km_per_s": 5.7, "lifetime_ps": 18, "percent_of_heat": 3.1}, {"branch": 3, "at": "q = (1/7, 0, 0)", "equivalent_wavevectors": 2, "frequency_cm-1": 49, "speed_km_per_s": 6.6, "lifetime_ps": 11, "percent_of_heat": 2.0}, {"branch": 3, "at": "q = (1/7, 0, −1/5)", "equivalent_wavevectors": 2, "frequency_cm-1": 74, "speed_km_per_s": 7.3, "lifetime_ps": 6.2, "percent_of_heat": 1.7}, {"branch": 1, "at": "q = (0, 1/5, 1/5)", "equivalent_wavevectors": 4, "frequency_cm-1": 43, "speed_km_per_s": 3.2, "lifetime_ps": 19, "percent_of_heat": 1.7}, {"branch": 2, "at": "q = (0, 1/5, 0)", "equivalent_wavevectors": 2, "frequency_cm-1": 33, "speed_km_per_s": 3.7, "lifetime_ps": 22, "percent_of_heat": 1.6}, {"branch": 2, "at": "q = (1/7, 0, −1/5)", "equivalent_wavevectors": 2, "frequency_cm-1": 36, "speed_km_per_s": 3.7, "lifetime_ps": 21, "percent_of_heat": 1.5}, {"branch": 2, "at": "q = (1/7, 1/5, −1/5)", "equivalent_wavevectors": 4, "frequency_cm-1": 46, "speed_km_per_s": 3.1, "lifetime_ps": 18, "percent_of_heat": 1.5}], "heat_capacity_weighted_anharmonic_linewidth_percent_of_frequency": 1.8, "cubic_forces_at_classical_thermal_displacements_percent_of_harmonic": 15, "four_phonon_percent_of_heat_carrying_phonons_scattering": 12, "tunnelling_percent_of_conductivity": 7}, "ground_state": {"method": "r²SCAN", "program": "dft", "energy_above_hull_meV_per_atom": 0, "magnetic_order": "none"}, "notes_on_the_results": {"notes": ["The isotopes' scattering is by Tamura's formula, with each atom's density of modes from our own sum over 18,518 wavevectors, in place of phono3py's widths.", "The four-phonon rates are our own sum of the golden rule. Beside the quartic constants, their amplitude has the cubic ones in second order, which cancel much of the quartic term where stiff bonds swing.", "Resonances, which the three-phonon rates already count, are subtracted from the four-phonon ones, and a rate that then falls below zero is set to zero.", "The direction of the lowest principal value lies 19° from the normal to a and b.", "The conductivity would be 14% higher without four-phonon scattering, and 1% lower in the relaxation-time approximation.", "Our own correction for the longest sound waves, which phono3py's mesh samples poorly, gives 12% of the conductivity.", "The grains' walls are taken to scatter every phonon. The conductivity in grains includes 0.35 W/(m K) of tunnelling, which was calculated again with the walls' scattering added to the modes' widths. The values by axis within one grain include tunnelling.", "Tunnelling isn't calculated again for the mean values without four-phonon scattering and with one isotope of each element, but is held at 0.34 W/(m K).", "By the fitted force constants, the lowest optical mode at Γ is 65 cm⁻¹, with 88% of its kinetic energy on O (62% on O2 and 21% on O3) and 11% on S; and the lowest mode of the waves that double the cell, at q = (0, 0, 1/2), is 60 cm⁻¹, with 67% of its kinetic energy on O (41% on O2 and 22% on O3) and 23% on S. A mode can be low because its atoms are heavy, so these shares needn't show which atom is held most loosely.", "A separate calculation of its harmonic spectrum, by frozen waves, found no imaginary mode at its own wavevectors."]}, "run_times": {"this_property": ["Drawing of randomly displaced supercells: 2 s on 4 vCPUs (AMD EPYC).", "r²SCAN single point, 66 runs: from 7 s (72 atoms, 6 k-points) to 19 s (90 atoms, 12 k-points) on 16 vCPUs, summing to 11 min.", "r²SCAN single point, 16 runs: from 11 s (54 atoms, 4 k-points) to 18 s (54 atoms, 9 k-points) on 4 vCPUs (AMD EPYC), summing to 4.1 min.", "r²SCAN DFPT permittivity and Born charges with their ground state (18 atoms, 63 k-points, further k-points of its own for the field's response): 8 s on 16 vCPUs (AMD EPYC).", "phono3py and our own script, phonon Boltzmann transport with three-phonon scattering and randomly sampled four-phonon processes, after a fit of force constants to given forces (18 atoms, 350 three-phonon q-points): 22 min on 16 vCPUs (AMD EPYC).", "Together these used 9.1 vCPU-hours."]}}